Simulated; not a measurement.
{"title": "F₂ breaking the Si–Ge dimer bond of (*Ge)(*GeF)(*Si)SiF, on Si₀.₅Ge₀.₅(100)-(2×1), with one F on each dimer atom, at site 2", "sort": "cleavage of a dimer bond", "process": "chemical etching, by neutral molecules or atoms in a vacuum, with no ions, light or solvent", "equation": "(*Ge)(*GeF)(*Si)SiF + F₂(g) → (*Ge)(*Si)SiF₂ + *GeF₂", "notation": "A star marks an atom that is bound to the rest of the solid, a dot a dangling bond, and (g) one molecule or atom in the gas.", "surface": "Si₀.₅Ge₀.₅(100)-(2×1), with one F on each dimer atom. It was made from the H-ended face, with F in place of each H.", "molecules": ["F₂, fluorine"], "series": [{"series": "A molecule breaks one of a surface atom's bonds (the proton's relay: none; the surface: Si₀.₅Ge₀.₅(100)-(2×1), with one F on each dimer atom; the site: 2; the bond: to *GeF (a dimer bond); the atom's end groups: F; the atom's bonds to the solid: 3)", "what_changes": "the etchant", "here": "F₂"}, {"series": "A molecule breaks one of a surface atom's bonds (the etchant: F₂; the proton's relay: none; the surface: Si₀.₅Ge₀.₅(100)-(2×1), with one F on each dimer atom; the site: 2; the atom's end groups: F; the atom's bonds to the solid: 3; the kind of bond: one to the solid)", "what_changes": "the bond", "here": "to *GeF (a dimer bond)"}, {"series": "A molecule breaks one of a surface atom's bonds (the etchant: F₂; the proton's relay: none; the atom's end groups: F; the atom's bonds to the solid: 3; the kind of bond: one to the solid)", "what_changes": "the surface and its site, and where an atom has unlike bonds the one that breaks", "here": "Si₀.₅Ge₀.₅(100)-(2×1), with one F on each dimer atom; site 2; (*Ge)(*GeF)(*Si)SiF; bond to *GeF (a dimer bond)"}, {"series": "A molecule breaks one of a surface atom's bonds (the etchant: F₂; the proton's relay: none; the surface: Si₀.₅Ge₀.₅(100)-(2×1), with one F on each dimer atom; the site: 2; the atom's end groups at first: F; the kind of bond: one to the solid; the earlier steps' gas: F₂)", "what_changes": "the number of earlier steps on that atom, and where an atom has unlike bonds the one that breaks", "here": "0, (*Ge)(*GeF)(*Si)SiF, bond to *GeF (a dimer bond)"}, {"series": "A molecule breaks one of a surface atom's bonds (the etchant: X₂; the proton's relay: none; the surface: Si₀.₅Ge₀.₅(100)-(2×1), with one X on each dimer atom; the site: atom 49, (*Ge)(*GeX)(*Si)SiX; the bond: to *GeX (a dimer bond); the atom's end groups: X; the atom's bonds to the solid: 3)", "what_changes": "the halogen X", "here": "F"}], "method": {"slab": "The slab was cut from the bulk crystal, with 7 atomic layers and an H-capped back. The lowest 2 layers and their H are held. For this record DFT relaxed all but the 32 held atoms of the slab's 80 (Ge₂₈Si₂₈H₁₆F₈), in a periodic cell of 11.07 by 11.07 Å at 90° (1.22 nm²) that is 25 Å high.", "dft": "Plane-wave PAW DFT, with a cutoff of 570 eV (around which the plane waves fade out), a 2×2 mesh of k-points shifted from Γ by 0.5 and 0.5 of a step, Gaussian smearing of 0.01 eV and a dipole correction. Each gas is one molecule in a box, at the same cutoff. Structures were converged on r²SCAN+rVV10's own forces, to 0.03 eV/Å unless a doubt says otherwise, by our optimiser, in which a learned potential only chooses the next point. Each energy is then a single point with a search for lower electronic states, magnetic ones included. The values in HSE06-D3(BJ), rev-vdW-DF2, RPBE and ωB97M-V are such single points on r²SCAN+rVV10's structures, and not those methods' own minima or saddles. RPBE has no dispersion term, so can put a state that dispersion binds, as it does a large adsorbed molecule, far too high.", "search": "Paths were searched with the potential PET-MAD (PET-MAD-S 1.6, learned from r²SCAN without spin), with D3(BJ) added. From 1 choice of reacting atoms it relaxed 80 poses with the bonds half made, tried to climb from 16 of them to saddles, and drove the bonds from 26 other starts, and found 3 paths, repeats included. One of the lowest paths was then tried in DFT. A path, or another reaction altogether, may exist. Beside those counts, a second search from 40 new starts, with another learned potential, offered DFT no further path. Paths that begin after some other reaction were refused. That was so for 20 of the first search's tries, so another reaction may come first. Products with no other broken bond were also sought from every side of the bond. DFT also relaxed an adsorbed form that an earlier search had met on this surface, for this step or another. That gave the adsorbed complex. In a further try DFT led the etchant to the bond along 1 open line, which PET-MAD had helped to choose. On a line, one of the etchant's atoms was held near points 0.2 Å apart while the rest relaxed roughly, and was then let go. Saddles were sought freely from the humps of any line that ended as asked. Of 1 start, none gave the step's new bonds with no other change, and 1 took the etchant to another atom or bond.", "zero_point_terms": "They are harmonic, from the vibrations of 12 atoms at and around the reacting bonds, with all the others held.", "warnings": "The optimiser's points go through the program's interface for dynamics, which can warn of a trajectory's energy whenever the search jumps to an unrelated structure. A real change of electronic state at a given structure shows against its single point, and is then listed as a doubt."}, "known_errors": ["Where 17 saddles from the same search were set against experiments, mostly for small molecules on silicon and metals, r²SCAN+rVV10's energy from the gas was off by 0.38 eV on average (70% of their mean size), and too low in 16. Against seven measured activation energies of eliminations from silanes, halodisilanes and germanes in the gas, r²SCAN+rVV10 with zero-point terms was off by 0.18 eV on average (8%), and missed our mark on the changes between like reactions (0.28 eV off, or about 100% of their mean size). On those molecules ωB97M-V (7%) and CCSD(T) (5%) met our marks. The highest step of one atom's removal didn't predict the measured activation energies of eight whole etches of Si and SiO₂, and missed our mark. Three of those, all by halogens or their atoms, had a stage for which no path to a stable product was found, and the other five were off by 0.8 eV on average (about 80%).", "In a random 44 steps with a whole barrier, a harder search from another seed moved that by a mean 0.04 eV (3%), and lowered no highest saddle by over 0.05 eV, but in two it found only a barrier 0.3 or 0.5 eV (5 or 48%) higher. Of eight with a partial or stray path, it lowered one by 1.05 eV (75% of those barriers' mean). Of 11 with no barrier, it gave a saddle in one. ", "Energies are electronic ones, extrapolated to no smearing, with no zero-point, thermal or entropy terms and no spin–orbit coupling. They hold for this slab and coverage, and the slab's size wasn't varied for this case."], "doubts": ["In this step both of the molecule's halves form new bonds. A step in which one atom is taken and the rest escapes as a radical wasn't searched, and may be easier.", "The alloy is one random arrangement, with each layer half Ge and every dimer Si–Ge, whereas Ge gathers at a real face."], "reacting_bonds": {"mechanism_searched": "The reacting Si atom gains F, and the Ge atom from which it parts gains F.", "where_the_product's_search_began": "directly", "bonds_to_form": ["Si49–F81", "Ge52–F82"], "bonds_to_break": ["F81–F82", "Si49–Ge52"]}, "outcome": "No path for this step was found, so the barrier is unknown. The search ended thus: “The etchant had already reacted where the path began.” The product is the lowest that a separate search with the potential found, relaxed by DFT.", "values": [{"quantity": "barrier", "definition": "No path was found.", "eV": null}, {"quantity": "adsorption energy", "definition": "The energy of the adsorbed complex less that of the reactants apart. It's negative where the gas binds, before it reacts. Only places near the reacting sites were searched.", "eV": {"r²SCAN+rVV10": -0.29, "HSE06-D3(BJ)": -0.06, "rev-vdW-DF2": -0.2, "RPBE": 0.15}, "agreement": "The slab's 3 methods with dispersion agree on the sign, and span 0.23 eV, or 79% of r²SCAN+rVV10's value. RPBE, without dispersion, has the opposite sign to r²SCAN+rVV10.", "zero_point_term_to_add_eV": {"r²SCAN+rVV10": 0.03}}, {"quantity": "reaction energy", "definition": "The energy of the surface after the step less that of the reactants apart. It's negative where the step releases energy.", "eV": {"r²SCAN+rVV10": -7.78, "HSE06-D3(BJ)": -7.49, "rev-vdW-DF2": -7.29, "RPBE": -6.59, "ωB97M-V": -7.87}, "agreement": "The slab's 4 methods with dispersion agree on the sign, and span 0.58 eV, or 7% of r²SCAN+rVV10's value. RPBE, without dispersion, has the same sign as r²SCAN+rVV10.", "zero_point_term_to_add_eV": {"r²SCAN+rVV10": 0.07}}], "states": {"about": "All of these are r²SCAN+rVV10's, unless a key names another method. An atom's number is its place in the cell, and a bonded neighbour is any atom within about 1.3 times the sum of the covalent radii, which at a saddle can be a mere contact. Energies count from the surface before the step, with any arriving gas far away. Bader's charges are left out where their basins were doubtful, and on a slab with covalent bonds between like atoms, where their signs can mislead. Löwdin's are on another scale, and are too positive by the electrons that their orbitals miss, as their mean shows. A slab's gap and edges are those of the whole thin slab at its k-points, surface states and underside included, so they aren't the material's own. Those points omit Γ, so they can overstate even the slab's gap, and serve only to compare states. Where a molecule has no bound empty level, its LUMO is a state of its box. The dipole is the whole cell's, and is positive where its positive end is on top.", "in_order": [{"state": "the surface before the step", "is": "a minimum", "lengths_Å": {"Si49–Ge52": 2.47}, "bonded_neighbours_Å": {"Si49": "F73 1.59, Si42 2.36, Ge41 2.39, Ge52 2.47", "Ge52": "F76 1.74, Ge44 2.44, Ge45 2.45, Si49 2.47"}, "loewdin_charges_e": {"Si49": 0.76, "Ge52": 0.58, "mean of all atoms": 0.04}, "gap_eV": {"r²SCAN+rVV10": 1.4, "HSE06-D3(BJ)": 1.82}, "band_edges_from_the_vacuum_eV": {"r²SCAN+rVV10": {"highest_filled": -7.02, "lowest_empty": -5.61}, "HSE06-D3(BJ)": {"highest_filled": -7.36, "lowest_empty": -5.54}}, "dipole_e_Å": -1.38}, {"state": "the arriving gas", "is": "a molecule of F₂", "lengths_Å": {"F81–F82": 1.4}, "bonded_neighbours_Å": {"F81": "F82 1.40", "F82": "F81 1.40"}, "loewdin_charges_e": {"F81": 0.02, "F82": 0.02, "mean of all atoms": 0.02}, "homo_lumo_gap_eV": {"r²SCAN+rVV10": 4.73, "HSE06-D3(BJ)": 7.19}}, {"state": "the adsorbed complex", "is": "a minimum off the path, the lowest that was found with the gas whole, which may lie at another site", "energy_eV": -0.29, "lengths_Å": {"F81–F82": 1.42, "F81–F78": 2.38, "F82–F80": 2.39}, "bonded_neighbours_Å": {"F78": "Ge54 1.75", "F80": "Ge56 1.75", "F81": "F82 1.42", "F82": "F81 1.42"}, "loewdin_charges_e": {"F78": -0.45, "F80": -0.45, "F81": 0.0, "F82": 0.0, "mean of all atoms": 0.04}, "gap_eV": {"r²SCAN+rVV10": 1.0, "HSE06-D3(BJ)": 1.82}, "dipole_e_Å": -1.37}, {"state": "the surface after the step", "is": "a minimum", "energy_eV": -7.78, "lengths_Å": {"Si49–F81": 1.59, "Ge52–F82": 1.72, "F81–F82": 2.66, "Si49–Ge52": 4.18}, "bonded_neighbours_Å": {"Si49": "F73 1.59, F81 1.59, Si42 2.34, Ge41 2.38", "Ge52": "F82 1.72, F76 1.77, Ge44 2.43, Ge45 2.44", "F81": "Si49 1.59", "F82": "Ge52 1.72"}, "loewdin_charges_e": {"Si49": 1.29, "Ge52": 1.08, "F81": -0.45, "F82": -0.44, "mean of all atoms": 0.04}, "gap_eV": {"r²SCAN+rVV10": 1.47, "HSE06-D3(BJ)": 1.89}, "band_edges_from_the_vacuum_eV": {"r²SCAN+rVV10": {"highest_filled": -7.02, "lowest_empty": -5.55}, "HSE06-D3(BJ)": {"highest_filled": -7.37, "lowest_empty": -5.48}}, "dipole_e_Å": -1.4}]}, "structures": {"about": "Positions in Å of the reacting groups and the atoms that hold them, with the vacuum along +z. The minima and saddles are r²SCAN+rVV10's. The slab is periodic in its plane, so two bonded atoms may be printed a cell apart.", "the surface before the step": "Ge41 4.21 4.11 13.96; Si42 6.96 6.85 13.84; Ge44 6.84 1.40 13.95; Ge45 9.67 4.22 13.86; Si49 6.04 5.11 15.12; Ge52 7.77 3.33 15.11; F73 5.70 5.54 16.62; F76 8.23 2.96 16.75", "the surface after the step": "Ge41 4.17 4.11 13.94; Si42 6.96 6.91 13.81; Ge44 6.80 1.35 13.94; Ge45 9.71 4.26 13.85; Si49 5.54 5.62 15.15; Ge52 8.46 2.63 15.17; F73 4.59 6.62 15.95; F76 9.72 1.40 15.32; F81 6.41 4.81 16.20; F82 8.22 2.97 16.84"}, "run_times": ["r²SCAN+rVV10 relaxation, with the learned potential PET-MAD choosing the steps, 8 runs (80 to 82 atoms): 42 to 223 s each on 16 vCPUs (AMD EPYC, Intel Xeon, Intel Xeon 6975P-C).", "r²SCAN+rVV10 single point, with a search for lower electronic states, 11 runs (80 to 82 atoms): 64 to 263 s each on 16 vCPUs (AMD EPYC, AMD EPYC 9755, Intel Xeon).", "search for the step's paths with the learned potential PET-MAD and D3(BJ), 2 runs (82 atoms): 746 to 2,310 s each on 16 vCPUs (Intel Xeon).", "starts for a second search with the learned potential PET-MAD and D3(BJ), 2 runs (82 atoms): 183 to 270 s each on 8 vCPUs (AMD EPYC).", "searches for saddles and their ends with a learned potential, and not DFT, 2 runs (82 atoms): 186 to 242 s each on one shared H100.", "r²SCAN+rVV10 relaxation of a molecule in the DFT code, with the learned potential PET-MAD choosing the steps (2 atoms): 16 s on 8 vCPUs (AMD EPYC).", "r²SCAN+rVV10 single point of a molecule in the DFT code, with a search for lower electronic states (2 atoms): 18 s on 8 vCPUs (AMD EPYC).", "r²SCAN+rVV10 search for saddles and their ends in the DFT code, with the learned potential PET-MAD choosing the steps, 2 runs (82 atoms): 2,219 to 2,606 s each on 16 vCPUs (AMD EPYC, Intel Xeon).", "search for the lowest product with the learned potential PET-MAD and D3(BJ) (82 atoms): 178 s on 16 vCPUs (Intel Xeon).", "rev-vdW-DF2 single point of a molecule in the DFT code, with a search for lower electronic states (2 atoms): 8 s on 8 vCPUs (AMD EPYC).", "RPBE single point of a molecule in the DFT code, with a search for lower electronic states (2 atoms): 5 s on 8 vCPUs (AMD EPYC).", "HSE06-D3(BJ) single point of a molecule in the DFT code, with a search for lower electronic states (2 atoms): 14 s on 8 vCPUs (AMD EPYC).", "ωB97M-V single point of a molecule in the DFT code, with a search for lower electronic states (2 atoms): 33 s on 8 vCPUs (AMD EPYC).", "rev-vdW-DF2 single point, with a search for lower electronic states, 3 runs (80 to 82 atoms): 47 to 199 s each on 16 vCPUs (AMD EPYC, AMD EPYC 9755).", "RPBE single point, with a search for lower electronic states, 3 runs (80 to 82 atoms): 60 to 124 s each on 16 vCPUs (AMD EPYC, Intel Xeon 6975P-C).", "HSE06-D3(BJ) single point, with a search for lower electronic states, 2 runs (80 to 82 atoms): 19 to 24 s each on one H200.", "ωB97M-V single point, with a search for lower electronic states, 2 runs (80 to 82 atoms): 52 to 57 s each on one H200.", "r²SCAN+rVV10 force constants by finite differences in the DFT code, 7 runs (80 to 82 atoms): 952 to 1,764 s each on 16 vCPUs (AMD EPYC 9755, Intel Xeon 6975P-C).", "r²SCAN+rVV10 force constants by finite differences in the DFT code (2 atoms): 20 s on 8 vCPUs (AMD EPYC).", "HSE06-D3(BJ) single point, with a search for lower electronic states (82 atoms): 23 s on one H100.", "rev-vdW-DF2 single points on 3 structures in the DFT code, with a search for lower electronic states (82 atoms): 537 s on 16 vCPUs (AMD EPYC 9755).", "RPBE single points on 3 structures in the DFT code, with a search for lower electronic states (82 atoms): 454 s on 16 vCPUs (AMD EPYC 9755).", "HSE06-D3(BJ) single points on 3 structures in the DFT code, with a search for lower electronic states (82 atoms): 61 s on one H100.", "search for open lines to the bond with the learned potential PET-MAD and D3(BJ) (82 atoms): 330 s on 16 vCPUs (Intel Xeon).", "r²SCAN+rVV10 search for a direct attack in the DFT code, with the learned potential PET-MAD choosing the steps (82 atoms): 672 s on 16 vCPUs (AMD EPYC).", "search for an intact product with the learned potential PET-MAD and D3(BJ) (82 atoms): 313 s on 16 vCPUs (AMD EPYC)."]}